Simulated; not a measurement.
{"formula": "Cs2SnBr6", "space_group": "Fm-3m", "property": "relaxed structure and ground state", "method": {"name": "AM05", "program": "VASP 6.6.1", "in_general": "The crystal is relaxed with density functional theory in VASP, a plane-wave PAW code, using AM05, a GGA functional, with spin. DFT starts from a learned potential's guess (PET-MAD or PET-OMat) where that lies near the starting structure, and from the starting structure too where the guess goes far. A few collinear magnetic orders are tried wherever a moment survives, and the relaxation keeps the starting symmetry unless such an order lowers it. All this is at 0 K, for perfectly ordered crystals, without zero-point energy, spin–orbit coupling, a Hubbard U or long-range dispersion forces. VASP gives the energies, forces and stresses, and our own optimiser moves the atoms and the cell, with the stress corrected for the finite cutoff."}, "structure": {"cell": {"a": 11.168}, "sites": [["Cs", "8c", 0.25, 0.25, 0.25], ["Sn", "4a", 0, 0, 0], ["Br", "24e", 0.2351, 0, 0]], "relaxed_in": "AM05", "starting_structure": "a calculated one from the Materials Project", "before_relaxation": {"space_group": "Fm-3m", "cell": {"a": 10.986}, "sites": [["Cs", "8c", 0.25, 0.25, 0.25], ["Sn", "4a", 0, 0, 0], ["Br", "24e", 0.2394, 0, 0]]}}, "values": {"volume_Å3_per_atom": 38.69, "density_g_per_cm3": 4.12, "formation_energy_eV_per_atom": -1.244, "band_gap_eV": 1.6, "least_direct_gap_eV": 1.6, "magnetic_order": "none"}, "notes_on_the_results": {"notes": ["Relaxed Cs₂SnBr₆: space group Fm-3m, 9 atoms in the primitive cell, 38.69 Å³ per atom, 4.12 g/cm³", "Neighbours: Cs has 12 Br at 3.95 Å [CsBr₁₂ cuboctahedron]. Sn has 6 Br at 2.63 Å [SnBr₆ octahedron]. Br has 1 Sn at 2.63 Å and 4 Cs at 3.95 Å.", "Formation energy: −1.244 eV per atom, from bcc Cs (space group Im-3m), grey Sn (space group Fd-3m) and solid Br₂ (space group Cmce).", "Magnetism: no moments survive from a start with parallel spins.", "Band gap (AM05): 1.60 eV, direct, at Γ."]}, "run_times": {"this_calculation": ["VASP, AM05 single point (9 atoms, 16 k-points, spin-polarised, light settings): 29 s on 16 vCPUs (AMD EPYC).", "The learned potential PET-OMat, finite-difference Hessian to precondition DFT's relaxation, 2 runs (9 atoms): 12 to 14 s each on 4 vCPUs (AMD EPYC).", "VASP, AM05 relaxation, 2 runs (9 atoms): 95 s (16 k-points, 4 steps) and 3.1 min (4×4×4 k-mesh, 3 steps) on 16 vCPUs (AMD EPYC).", "VASP, AM05 single point with band energies (9 atoms, 3×3×3 k-mesh, bands at 22 k-points): 66 s on 16 vCPUs (AMD EPYC).", "Together these used 1.7 vCPU-hours."]}}